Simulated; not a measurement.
{"formula": "Tm2Pt", "space_group": "Pnma", "property": "surface energy and work function", "of": {"face": "(0 1 0)", "termination": "Tm2Pt, with Tm2Pt at 2.35 Å beneath it as cut"}, "method": {"name": "r²SCAN on a slab", "program": "our DFT code", "known_error": "In our r²SCAN tests, work functions were 0.2 eV too low on average and up to 0.7 (37 faces of 16 crystals), and five elements' mean surface energies within 21% of measurement; compounds' are untested."}, "notes": ["The surface stress is rough: in our test on one face of a metal, it went from 0.8 to 1.9 N/m with the mesh and the thickness.", "The cut breaks 19.9 Tm–Pt (2.90 to 3.58 Å) and 16.6 Tm–Tm (3.37 to 3.46 Å) bonds per nm², for the two new faces together.", "The slab is bare and stoichiometric. A learned potential (PET-OMat) chose its cut and starting positions, from which r²SCAN relaxed it. A reconstruction may have been missed, and no other thickness was tried.", "The values leave out spin–orbit coupling.", "The remaining notes are on the crystal's structure and ground state.", "Tm is calculated as trivalent, with its 4f electrons held in the core, so their moment and levels are left out. Its PAW file is pslibrary's, regenerated with an added f projector that was set by agreement with VASP.", "The ground state's values with spin–orbit coupling are our DFT code's without it, plus the changes that VASP finds in r²SCAN, since our DFT code can't add it with our PAW files that hold 4f electrons in the core."], "values": {"surface_energy_J_per_m2": 1.23, "work_function_eV": 3.26, "tensile_surface_stress_averaged_over_directions_N_per_m": 0.1, "outer_atoms_move_out_from_slab_middle_A": {"Tm": {"least": -0.18, "greatest": 0.23}, "Pt": -0.45}}, "structure": {"cell": {"a": 6.999, "b": 4.696, "c": 8.61}, "sites": [["Tm", "4c", 0.0095, 0.25, 0.1671], ["Tm", "4c", 0.1437, 0.25, 0.5804], ["Pt", "4c", 0.2411, 0.25, 0.9067]], "relaxed_in": "r²SCAN", "starting_structure": "a calculated one from the Materials Project", "slab": {"atoms": 36, "thickness_A": 14.1, "surface_cell": {"a": 7.0, "b": 8.61, "gamma": 90.0}}}, "ground_state": {"method": "r²SCAN", "program": "our DFT code", "energy_above_hull_meV_per_atom": 0, "magnetic_order_without_4f_moments": "none"}, "run_times": {"this_property": ["The learned potential PET-OMat, first guess at the structure, which DFT may not use (12 atoms): 7 s on 4 vCPUs (Intel Xeon).", "The learned potential PET-OMat, screening and relaxations of candidate slabs, 3 runs (at most 112 atoms): from 51 s (1 face) to 3.9 min (13 faces) on 16 vCPUs, summing to 5.7 min.", "Our DFT code, r²SCAN relaxation in a fixed cell, 5 runs (cell with vacuum): from 88 s (36 atoms, 30 k-points, 5 steps) to 8.0 min (48 atoms, 20 k-points, 6 steps) on 16 vCPUs (Intel Xeon), summing to 15 min.", "Our DFT code, r²SCAN single point, 9 runs: from 33 s (12 atoms, 840 k-points) to 6.8 min (48 atoms, 42 k-points, cell with vacuum) on 16 vCPUs (Intel Xeon), summing to 17 min.", "Together these used 10 vCPU-hours.", "These runs were for 5 cuts of its faces together."]}}